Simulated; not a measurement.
{"formula": "Ru7B3", "space_group": "P6_3mc", "property": "pair of antisites", "of": {"defect": "B and Ru on each other's sites", "charge": 0}, "method": {"name": "r²SCAN supercell, relaxed in a fixed cell", "program": "dft", "known_error": "It wasn't checked against measurement; in our tests larger cells changed it by up to 0.52 eV, and may change it by more where the two atoms aren't neighbours or leave their sites."}, "notes": ["Two nearby atoms of unlike elements, from among B and Ru, were exchanged in a supercell of 60 atoms that repeats every 8.8 Å, and all atoms were relaxed in the fixed cell.", "An element's sites are numbered in the order in which the structure lists them."], "structure": {"cell": {"a": 7.46, "c": 4.703}, "sites": [["Ru", "2b", "1/3", "2/3", 0], ["Ru", "6c", 0.1214, 0.8786, 0.1712], ["Ru", "6c", 0.457, 0.543, 0.4977], ["B", "6c", 0.1897, 0.8103, 0.7607]], "relaxed_in": "r²SCAN", "starting_structure": "a measured one from the Crystallography Open Database"}, "values": {"energy_to_exchange_two_nearby_atoms_eV": 4.89}, "ground_state": {"method": "r²SCAN", "program": "dft", "energy_above_hull_meV_per_atom": 72, "magnetic_order": "none"}, "notes_on_the_results": {"notes": ["The cheapest pair that stays exchanged is B–Ru3 (2.65 Å), whose exchange takes 4.89 eV.", "The mean distance to the atoms that were nearest to each site goes from 2.16 to 2.54 Å with Ru on B's site (6 Ru, which end at 2.30 to 2.81 Å) and from 2.14 to 2.34 Å with B on Ru3's site (2 B, which end at 1.87 to 2.81 Å). Those atoms are each site's nearest before the swap, and needn't be so afterwards. The distances that shorten by 0.4 Å or more, to under 3.6 Å, are 3 B–Ru from 2.63 to 2.18 Å, 3 B–Ru from 2.81 to 2.17 Å, 1 B–Ru from 3.40 to 2.24 Å, 2 Ru–Ru from 3.90 to 2.88 Å, 1 B–Ru from 2.91 to 2.33 Å, 2 B–Ru from 2.91 to 2.47 Å and 10 more, which may include new bonds. In all, 2 Ru and 1 B move by 1.0 Å.", "A learned potential (PET-OMat) gave DFT its first guesses, and found no other low minimum by pushing the atoms around this pair, leaving aside any in which it goes back. Also relaxed: B–Ru1 (3.94 Å) from its first guess, 0.51 eV higher; B–Ru1 (3.94 Å) from a pushed guess, 0.61 eV higher; B–Ru1 (4.03 Å), 0.83 eV higher; B–Ru2 (2.91 Å), 1.40 eV higher. That comparison is only on the relaxation's coarser k-points. B–Ru2 (2.12 Å), B–Ru3 (2.14 Å), B–Ru1 (2.17 Å) and B–Ru2 (2.19 Å) don't count, since on relaxing one of the two atoms goes back to its own site. But the exchange of B–Ru2 (2.12 Å) then leaves another defect, with an atom of B 2.2 Å from the nearest B site. That takes only about 1.4 eV, on the relaxation's k-points and with no further check, so the crystal may disorder more easily than its swap suggests."]}, "run_times": {"this_property": ["The learned potential PET-OMat, relaxations of a supercell with an antisite pair, 2 runs (60 atoms, 4 defect positions): 27 to 69 s each on 16 vCPUs (AMD EPYC).", "r²SCAN relaxation in a fixed cell, 10 runs (60 atoms, 3×3×3 k-mesh): from 72 s (6 steps) to 2.6 min (14 steps) on 16 vCPUs (AMD EPYC), summing to 19 min.", "r²SCAN single point, 20 runs: from 21 s (20 atoms, 768 k-points) to 4.9 min (60 atoms, 256 k-points) on 16 vCPUs (AMD EPYC), summing to 35 min.", "r²SCAN single point (20 atoms, 81 k-points): 17 s on 4 vCPUs (AMD EPYC).", "Together these used 15 vCPU-hours.", "Its runs, timed or not, include those on the perfect crystal."]}}